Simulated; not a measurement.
{"formula": "Y3Al5S12", "space_group": "Ia-3d", "property": "spin–orbit splittings at the band edges", "method": {"name": "r²SCAN with spin–orbit coupling", "program": "dft", "known_error": "In our tests on 11 semiconductors with no atom heavier than tellurium, r²SCAN's split-off energies were typically 5% under the measured ones (in Carrier and Wei, arXiv:cond-mat/0403409), while its gaps are usually too narrow, and its spin splittings have had only one test against measurement (Sakano et al., arXiv:1205.3005)."}, "notes": ["The bands, and so the gap, were made self-consistent with spin–orbit coupling, with no atom moved.", "The crystal has an inversion, which with time reversal keeps every level twofold, so no band's spins are split.", "The remaining notes are on the crystal's structure and ground state.", "The gap in r²SCAN is typically 20 to 30% too narrow, by our tests."], "structure": {"cell": {"a": 14.869}, "sites": [["Y", "24c", 0.125, 0, 0.25], ["Al", "16a", 0, 0, 0], ["Al", "24d", 0.375, 0, 0.25], ["S", "96h", 0.0284, 0.0572, 0.6492]], "relaxed_in": "r²SCAN", "starting_structure": "a calculated one from the Alexandria database"}, "values": {"r²SCAN_gap_without_the_coupling_eV": 2.5, "r²SCAN_gap_with_the_coupling_eV": 2.48, "valence_top_at": "Γ", "conduction_bottom_at": "Γ", "valence_spin_splitting_meV": 0, "valence_spin_splitting_coefficient_α_eV_Å": 0, "conduction_spin_splitting_meV": 0, "conduction_spin_splitting_coefficient_α_eV_Å": 0}, "ground_state": {"method": "r²SCAN", "program": "dft", "energy_above_hull_meV_per_atom": 0, "magnetic_order": "none"}, "notes_on_the_results": {"notes": ["Without the coupling, the valence edge at Γ is a threefold level. With it, the second pair of levels there lies under 1 meV lower than the first, and the third 43 meV lower. The closest fit to one threefold level has a split-off energy of 43 meV. That doesn't count as a value, since without the coupling another level lies only 18 meV beyond it, and may be among those pairs.", "Without the coupling, the conduction edge isn't a threefold level that lies clear of the other bands, so it gets no split-off energy."]}, "run_times": {"this_property": ["r²SCAN+SOC single point with band energies (80 atoms, 2×2×2 k-mesh, with a search for the band edges over many further k-points): 97 s on 16 vCPUs (Intel Xeon)."]}}